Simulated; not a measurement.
{"formula": "C16H12N2O3", "space_group": "P-1", "property": "relaxed structure and formation energy", "method": {"name": "r²SCAN+rVV10", "program": "dft", "known_error": "On molecular and organic crystals with hydrogen in our tests, none with a Hubbard U, it put 14 formation energies 0.1 eV per atom below their measured enthalpies, and made volumes 5% too small, on average. Its competing phases and elements may have used any of our builds. Put on one zero, their energies agreed within 0.13 meV per atom in nine of ten, but about one magnetic run in fifty ended in another state."}, "notes": ["The hull is built from a list of measured and predicted phases of these elements, in the same method. Most of those were relaxed by a learned potential and then loosely by DFT, which in a few left the potential's cell as it was.", "The formation energy leaves out zero-point energy, which matters with so much hydrogen, and in our tests those of compounds rich in N–H bonds lay 0.06 to 0.19 eV per atom below their measured enthalpies.", "The cohesive energy is relative to free atoms, and not to free molecules.", "An organic compound can lie far above the hull and still keep, since its bonds change only over high barriers.", "The groups are judged by their atoms' distances, and leave out bonds to metals.", "A label such as C1 counts that element's sites, in the structure's order.", "The formation energy is relative to graphite, H₂ molecules, O₂ molecules and N₂ molecules.", "Our list of phases has no other structure of this formula, so none was compared.", "In a crystal of molecules, the gap in r²SCAN+rVV10 was typically 35 to 45% narrower than by G₀W₀ in our tests."], "structure": {"cell": {"a": 6.825, "b": 8.977, "c": 10.87, "alpha": 84.37, "beta": 85.86, "gamma": 68.15}, "sites": [["C", "2i", 0.0053, -0.0016, 0.2311], ["C", "2i", 0.0174, 0.3836, 0.3831], ["C", "2i", 0.0545, 0.1263, 0.1701], ["C", "2i", 0.0768, 0.4726, 0.2848], ["C", "2i", 0.0729, 0.7722, 0.9194], ["C", "2i", 0.0795, 0.7975, 0.4246], ["C", "2i", 0.1527, 0.8948, 0.324], ["C", "2i", 0.1716, 0.2514, 0.446], ["C", "2i", 0.1728, 0.027, 0.8035], ["C", "2i", 0.2029, 0.5729, 0.5767], ["C", "2i", 0.2501, 0.7993, 0.9538], ["C", "2i", 0.2876, 0.4323, 0.25], ["C", "2i", 0.2977, 0.9287, 0.8966], ["C", "2i", 0.3854, 0.2126, 0.4098], ["C", "2i", 0.4411, 0.3033, 0.3141], ["C", "2i", 0.4483, 0.2892, 0.9213], ["H", "2i", 0.0454, 0.4265, 0.7613], ["H", "2i", 0.0402, 0.6702, 0.9647], ["H", "2i", 0.1929, 0.1452, 0.197], ["H", "2i", 0.2162, 0.1229, 0.7563], ["H", "2i", 0.3345, 0.5019, 0.1748], ["H", "2i", 0.337, 0.2954, 1.0001], ["H", "2i", 0.3912, 0.6421, 0.4435], ["H", "2i", 0.3806, 0.3878, 0.8517], ["H", "2i", 0.4354, 0.9495, 0.9216], ["H", "2i", 0.3938, 0.7251, 0.712], ["H", "2i", 0.5043, 0.1133, 0.4592], ["H", "2i", 0.4904, 0.1759, 0.8783], ["O", "2i", 0.336, 0.8861, 0.3243], ["O", "2i", 0.3492, 0.4581, 0.6236], ["O", "2i", 0.3667, 0.6923, 0.0407], ["N", "2i", 0.1191, 0.1606, 0.5427], ["N", "2i", 0.2383, 0.6719, 0.48]], "relaxed_in": "r²SCAN+rVV10", "before_relaxation": {"source": "a measured one from the Crystallography Open Database", "space_group": "P-1", "cell": {"a": 6.963, "b": 9.251, "c": 11.149, "alpha": 82.05, "beta": 85.96, "gamma": 68.33}, "sites": [["C", "2i", 0.0022, 0.0003, 0.2331], ["C", "2i", 0.007, 0.3871, 0.3845], ["C", "2i", 0.05, 0.1248, 0.17], ["C", "2i", 0.0626, 0.4789, 0.2885], ["C", "2i", 0.0752, 0.7769, 0.92], ["C", "2i", 0.0806, 0.7984, 0.4264], ["C", "2i", 0.1502, 0.8965, 0.3254], ["C", "2i", 0.1596, 0.2555, 0.4445], ["C", "2i", 0.1731, 0.0228, 0.7989], ["C", "2i", 0.2079, 0.572, 0.5746], ["C", "2i", 0.249, 0.8024, 0.9519], ["C", "2i", 0.2662, 0.4404, 0.2532], ["C", "2i", 0.2971, 0.9262, 0.8915], ["C", "2i", 0.3668, 0.2186, 0.4073], ["C", "2i", 0.4189, 0.3105, 0.3134], ["C", "2i", 0.4526, 0.2898, 0.9242], ["H", "2i", 0.0381, 0.4341, 0.7513], ["H", "2i", 0.044, 0.6929, 0.96], ["H", "2i", 0.1677, 0.141, 0.1893], ["H", "2i", 0.2073, 0.1046, 0.7573], ["H", "2i", 0.3031, 0.501, 0.1888], ["H", "2i", 0.3609, 0.2954, 0.9933], ["H", "2i", 0.3628, 0.6556, 0.4521], ["H", "2i", 0.3872, 0.3741, 0.8625], ["H", "2i", 0.4121, 0.9442, 0.9132], ["H", "2i", 0.4432, 0.7137, 0.7105], ["H", "2i", 0.4689, 0.1318, 0.4463], ["H", "2i", 0.4845, 0.1915, 0.8933], ["O", "2i", 0.3287, 0.8871, 0.3245], ["O", "2i", 0.3517, 0.4581, 0.6197], ["O", "2i", 0.3627, 0.6977, 0.0413], ["N", "2i", 0.1113, 0.1613, 0.5409], ["N", "2i", 0.2388, 0.6724, 0.4796]]}}, "values": {"formation_energy_eV_per_atom": -0.164, "energy_above_hull_meV_per_atom": 219, "cohesive_energy_eV_per_atom": 5.3, "band_gap_eV": 2.43, "gap_is_direct": false, "least_direct_gap_eV": 2.46, "density_g_per_cm3": 1.51, "volume_Å3_per_atom": 9.31, "magnetic_order": "none", "covalent_groups_of_non_metals_per_formula_unit": {"C16H12N2O3": 1}, "dimensions_of_bonding": 0, "is_polar": false, "nearest_neighbours_Å": {"H–N": 1.04, "C–H": 1.08, "C–O": 1.22, "C–N": 1.3, "C–C": 1.38}, "neighbours": {"C1 and C2": "3 C at 1.40 to 1.47 Å", "C3, C4, C5, C9, C12, C13, C14 and C15": "1 H at 1.08 Å and 2 C at 1.38 to 1.41 Å (C–C–C 120 to 121°)", "C6": "2 N at 1.30 and 1.36 Å (125° apart) and 1 C at 1.51 Å", "C7 and C11": "1 O at 1.22 to 1.35 Å and 2 C at 1.40 to 1.51 Å", "C8": "1 N at 1.38 Å and 2 C at 1.40 and 1.41 Å", "C10": "1 O at 1.23 Å, 1 N at 1.38 Å and 1 C at 1.45 Å", "C16": "3 H at 1.09 Å and 1 O at 1.43 Å", "H1, H2, H3, H4, H5, H6, H8, H9, H10, H11 and H12": "1 C at 1.08 to 1.09 Å", "H7": "1 N at 1.04 Å, facing 1 O at 1.80 Å (N–H···O 165°)", "O1 and O2": "1 C at 1.22 to 1.23 Å", "O3": "2 C at 1.35 and 1.43 Å (119° apart)", "N1": "2 C at 1.30 and 1.38 Å (117° apart)", "N2": "1 H at 1.04 Å and 2 C at 1.36 and 1.38 Å (C–N–C 123°)"}, "lowest_mixture_of_other_formulas": [{"formula": "C", "share_of_atoms": 0.485}, {"formula": "NH3·H2O", "space_group": "Pbca", "share_of_atoms": 0.424, "formation_energy_eV_per_atom": -0.675}, {"formula": "H2O", "space_group": "R-3", "share_of_atoms": 0.091, "formation_energy_eV_per_atom": -1.067, "structure_is_from": "the Materials Project"}], "energy_above_that_mixture_meV_per_atom": 219}, "measured": ["Measured at an unlisted temperature: a = 6.963 Å, b = 9.251 Å, c = 11.149 Å, α = 82.05°, β = 85.96° and γ = 68.33° (Zhu et al., Organic letters, 2013; COD 1508877). The relaxed volume is 7.0% smaller. In the measured cell, the relaxed fractional coordinates put every atom but H within 0.15 Å of its measured place, and every H within 0.32 Å. A measured place of H is often rough, above all where it was found with X-rays, which hardly see H and put it too near the atom that it is bonded to."], "notes_on_the_results": {"notes": ["DFT reaches this structure both by itself and after a learned potential has taken the relaxation's first steps. No distortion of lower symmetry was looked for, except any that an order of spins or orbitals brings, so the crystal may be unstable against one.", "Its volume ends 7% smaller than in the measured structure from which it began. The calculation leaves out thermal and zero-point expansion.", "The strongest bonds, judged by their lengths, form separate C₁₆H₁₂O₃N₂ groups, and the shortest contact between those is H–O at 1.80 Å. Between atoms other than H it is O–N at 2.81 Å.", "No moments survive from a start with parallel spins.", "The band gap is indirect, from the zone-boundary point k = (0, 0.5, 0.5) to Γ. The least direct gap lies at Γ. Here k is in the reciprocal axes of the conventional cell."]}, "run_times": {"relaxation_and_ground_state": ["The learned potential PET-MAD, first guess at the structure, which DFT may not use (66 atoms): 57 s on 4 vCPUs (AMD EPYC).", "r²SCAN+rVV10 single point, 2 runs (66 atoms, 18 k-points, spin-polarised): 22 to 25 s each on 16 vCPUs (Intel Xeon).", "r²SCAN+rVV10 relaxation, 5 runs (66 atoms): from 15 s (18 k-points, 2 steps) to 64 s (18 k-points, 15 steps) on 16 vCPUs (Intel Xeon), summing to 3.2 min.", "r²SCAN+rVV10 single point with band energies, 2 runs (66 atoms, 18 k-points): 18 s (bands at 29 k-points) and 1.7 min (bands at 95 k-points) on 16 vCPUs (Intel Xeon).", "Together these used 99 vCPU-minutes."]}}